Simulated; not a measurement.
{"formula": "SrLa2O4", "space_group": "Fd-3m", "property": "point defect", "of": {"defect": "Cr on La's site"}, "method": {"name": "HSE06 supercell at one k-point, with the atoms held where r²SCAN left them after a search in PBEsol, and corrected for its size", "program": "VASP 6.6.1, with our DFT code for the band gap and the permittivities, and pydefect 0.10.1 for the correction", "known_error": "Twelve levels of V to Ni in five semiconductors, none an oxide or halide, lay 0.2 eV too near the valence band on average and up to 0.75."}, "notes": ["Only the nearest neighbours are listed, so longer bonds may be left out.", "The remaining notes are on the crystal's structure and ground state.", "The gap in r²SCAN is typically 20 to 30% too narrow, by our tests."], "caution": "Some of these results are doubtful; see the notes after them.", "values": {"host_band_gap_eV": 5.14, "stable_charges": [3, 2, 1, 0, -1, -3], "transition_levels": [{"charges": "+3/+2", "above_valence_band_eV": 0.12, "below_conduction_band_eV": 5.02}, {"charges": "+2/+1", "above_valence_band_eV": 1.47, "below_conduction_band_eV": 3.67}, {"charges": "+1/0", "above_valence_band_eV": 2.08, "below_conduction_band_eV": 3.06}, {"charges": "0/-1", "above_valence_band_eV": 3.6, "below_conduction_band_eV": 1.54}, {"charges": "-1/-3", "above_valence_band_eV": 4.83, "below_conduction_band_eV": 0.31}]}, "structure": {"origin_choice": 2, "cell": {"a": 10.321}, "sites": [["Sr", "8a", 0.125, 0.125, 0.125], ["La", "16d", 0.5, 0.5, 0.5], ["O", "32e", 0.264, 0.264, 0.264]], "relaxed_in": "r²SCAN", "starting_structure": "a calculated one from the Materials Project"}, "ground_state": {"method": "r²SCAN", "program": "our DFT code", "energy_above_hull_meV_per_atom": 72, "magnetic_order": "none"}, "notes_on_the_results": {"notes": ["Charges from +3 to −3 were calculated, in a supercell of 56 atoms whose images lie 10.3 Å apart. There, at one mean-value k-point, away from Γ, VASP relaxed 45 defect structures with PBEsol, and then, with r²SCAN, the best at each charge that the defect held. A relaxation stops, often at its first step in the second functional, once it is predicted to gain under 4 meV more in the first or 8 meV in the second, and that gain is counted. One that runs out of steps may have up to 50 meV left. The size correction (after Kumagai and Oba) uses a static permittivity of 16.8.", "VASP then ran HSE06 on seven of the defect's structures and on the perfect cell, with the atoms held. Those are the states that were stable in r²SCAN or might become so, with any other spin that lay lowest in PBEsol but that neither of the two could hold, and the hybrid hasn't tested any other charge. The valence-band top is the perfect cell's highest level, moved by r²SCAN's step from its k-point to the true top, and the gap of 5.1 eV is HSE06's by our DFT code.", "As the Fermi level rises through the gap, the defect's charge goes from +3 to +2, then +1, then 0, then −1, then −3. (+3/+2) lies 0.12 eV above the valence-band top and 5.02 eV below the conduction-band bottom. (+2/+1) lies 1.47 eV above the valence-band top and 3.67 eV below the conduction-band bottom. (+1/0) lies 2.08 eV above the valence-band top and 3.06 eV below the conduction-band bottom. (0/−1) lies 3.60 eV above the valence-band top and 1.54 eV below the conduction-band bottom. (−1/−3) lies 4.83 eV above the valence-band top and 0.31 eV below the conduction-band bottom. It takes more than one electron at once (negative U), and there the charge −2 lies 0.48 eV higher.", "Counting from the valence-band top, the study from r²SCAN's energies, in the same gap, has (+3/+2) at 0.89 eV; (+2/+1) at 1.81 eV; (+1/0) at 2.22 eV; (0/−1) at 3.93 eV; (−1/−3) at 4.76 eV.", "At a charge of +3, it has 5 O at 1.69 to 1.81 Å, where La had 6 O at 2.44 Å (of which 1 O is now 3.53 Å away), and lies 0.5 Å off the site, and 5 O atoms have moved 0.6 to 0.7 Å off their sites. At a charge of +2, with one unpaired electron and 91% of the atoms' spin on one Cr, it has 4 O at 1.72 Å, where La had 6 O at 2.44 Å (of which 2 O are now 3.57 Å away), and lies 0.7 Å off the site, and 2 O atoms have moved 0.9 Å towards the defect's site. At a charge of +1, with two unpaired electrons and 98% of the atoms' spin on one Cr, it has 4 O at 1.80 Å, where La had 6 O at 2.44 Å (of which 2 O are now 3.55 Å away), and lies 0.7 Å off the site, and 4 O atoms have moved 0.6 to 0.8 Å off their sites. At a charge of 0, with three unpaired electrons and 98% of the atoms' spin on one Cr, it has 6 O at 2.14 Å, where La had 6 O at 2.44 Å. At a charge of −1, with four unpaired electrons and 98% of the atoms' spin on one Cr, it has 4 O at 2.13 Å, where La had 6 O at 2.44 Å (of which 2 O are now 2.99 Å away).", "At a charge of +3, HSE06 leaves a force of 0.8 eV/Å, net of any in the perfect cell, on an atom, so that state might gain up to some tenths of an eV by relaxing.", "At a charge of +1 and −1 at least one starting structure didn't settle, or rearranged the whole cell, and is left out. Where Cr has a partly filled d or f shell, its levels are less sure, since its structures and spins come from semilocal functionals, and a hybrid too can misplace such a shell. Much of the conduction-band bottom lies on La, whose 4f levels r²SCAN misplaces, so the defect's levels are less sure than usual. That near the valence-band top, and at so high a charge, (+3/+2) may not lie in the gap at all, given the error of the correction for the cell's size.", "HSE06 often makes so wide a gap too narrow, by a few tenths of an eV or, in the widest, by over 2 eV, so levels may lie further from one edge or both than is given, and one just inside the true gap may be missed.", "The remaining notes are on the crystal's structure and ground state.", "Another structure of this formula, one from the Materials Project in space group Pnma, lies 30 meV per atom below the crystal."]}, "run_times": {"this_property": ["Our DFT code, r²SCAN single point (14 atoms, 4×4×4 k-mesh): 8 s on 4 vCPUs (AMD EPYC).", "Our DFT code, HSE06 single point with band energies (14 atoms, 3×3×3 k-mesh, bands at 2 k-points): 36 s on 16 vCPUs (AMD EPYC).", "Our DFT code, r²SCAN single point with band energies (14 atoms, 4×4×4 k-mesh, bands at 4 k-points): 10 s on 4 vCPUs (AMD EPYC).", "Our DFT code, r²SCAN DFPT Γ-point phonons, permittivity and Born charges with their ground state (14 atoms, 4×4×4 k-mesh, further k-points of its own for the field's response): 31 s on 16 vCPUs (AMD EPYC).", "pydefect, finite-size charge corrections, 46 runs: 2 to 3 s each on 4 vCPUs (AMD EPYC), summing to 1.9 min.", "Its runs, timed or not, include those on the perfect crystal, and the semilocal search for the defect's structures."]}}